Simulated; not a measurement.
{"title": "Electromigration barriers: the Hf vacancy on HfSi2(001)", "crystal": {"formula": "HfSi2", "structure": "C49", "space group": "Cmcm (63)", "r²SCAN conventional cell's edges in Å, and its angles": [3.656, 14.59, 3.641, 90.0, 90.0, 90.0]}, "face": "An ideal cut, bare and relaxed, with no search for a reconstruction or segregation. It has Hf and Si outermost.", "method": "Plane-wave PAW DFT, in a periodic slab of 144 atoms, 9.3 Å thick, with its lowest layers held, about 15 Å of vacuum and a dipole correction, at the perfect crystal's lattice at 0 K, with no spin–orbit coupling or zero-point energy. The learned potential PET-MAD proposed the starting structures, and gives none of the values. Structures and vibrations are r²SCAN's, without spin, with 0.25 eV of Gaussian smearing and k-points about 0.21 Å⁻¹ apart. Energies are single points on an interpolated mesh that is twice as fine, extrapolated from 0.15 eV of smearing to none, each with a search for lower electronic and magnetic states at 0.21 Å⁻¹. PBEsol and RPBE take those structures, scaled to their own volumes of the crystal. The smooth cutoff's middle is 360 eV in r²SCAN and 360 eV in the others. In our usual cell, of 90 sites, the defect came too near its own image, so the whole search was repeated in this wider one. The runs below include every cell's, and our tests of size began from the usual cells. The chemical potentials come from a bulk cell of 108 sites. The vibrations of form 2 were run separately, in 17 minutes on an H100, and aren't among its listed runs.", "lab_check": "This method missed its lab check. The main method differed from 11 measured barriers of a metal's own adatom, on faces of Al, Cu, Ir, Rh and W, by 22% on average (9 too high), and gave no value for 1 more. Our limit for passing is 20%. Vacancies, formation energies and compounds' faces are unchecked.", "our_tests": "In r²SCAN, on pure metals, larger slabs moved 47 defects' easiest barriers on average by 5% of their mean size (0.29 eV at most, and 8 by over 10%), their formation energies by 10% (0.22 eV, and 22), and 39 activation energies by 4% (0.28 eV, and 7). Denser k-points moved barriers and activation energies by under 1% on average, and δD's prefactor by up to twofold. Compounds' faces weren't tested so. A search can miss a lower form or route. ", "about": "As this defect travels it carries 1 Hf atom the other way. A migration barrier is the highest saddle of the lowest route found on which the defect advances without end, over the lowest form that has the same atoms, which needn't lie on that route. How much it carries depends on its number too, so the activation energy adds its formation energy, with atoms taken from or given to the bulk. That is an effective energy at 300 °C, with the chemical potentials that the bulk's single defects set at the exact composition. δD is its number per area in equilibrium, with its vibrations' entropy, times its diffusion coefficient and an atom's volume, on a terrace with no steps or thermal expansion. Neither δD nor the activation energy is given where it forms for under 0.15 eV in this slab, since a face with so cheap a defect wouldn't stay as it was cut. Rates are from classical harmonic transition-state theory, with the forms in equilibrium with each other, and are poor for barriers under about 0.15 eV. All methods use r²SCAN's vibrations of all the free atoms, in which any mode under 0.9 THz counts as that, but for a saddle's unstable one. Diffusion is that of a walk on the listed hops. A hop with no prefactor of its own takes that of r²SCAN's limiting one, and a form with no vibrations of its own takes the entropy of r²SCAN's lowest. The walk's count of parallel paths can be threefold off. The temperatures stand for a working chip, an accelerated test and the hottest step in making its wiring, at zero pressure. The current's force isn't calculated here. Lengths are in Å, volumes in Å³, charges in e and moments in μB. Bader charges are rough, and are left out where the program found their basins unstable. In r²SCAN the Hf vacancy on (001) rests at 0 K as Si vacancy and Si on Hf's site, which is 0.20 eV lower, and its barrier counts from there.", "search": {"about": "The potential tried hops of near atoms of either element into an empty site, and of two in a chain where one alone fell back. The defect had to stay within about 5 Å across, with at most three further misplaced atoms or empty sites, and no deeper than 1.6 Å. That width left out its displaced neighbours. A second search, from another seed, went on from the first. It sought no saddle over 7 eV. r²SCAN screened the likely hops by single points, and refined the lowest routes by climbing-image elastic bands.", "on the potential": {"forms": 162, "elastic bands": 603}, "in r²SCAN": {"single points": 39, "relaxations": 8, "elastic bands": 5}}, "effective formation energy of its lowest form, eV": {"r²SCAN": 0.41, "PBEsol": 0.82, "RPBE": 0.51, "spread": "0.41 eV, or 71% of their mean size"}, "supercell": [[14.6242, 0.0, 0.0], [7.3121, 14.5896, 0.0], [0.0, 0.0, 24.0]], "top layers of the clean face, in r²SCAN": {"Si": {"mean Bader charge": -0.68}, "Hf": {"mean Bader charge": 1.48}}, "forms, with energies over each method's lowest": [{"form": 1, "energy, eV": {"r²SCAN": 0.0, "PBEsol": 0.03, "RPBE": 0.0}, "in r²SCAN": {"parts": [{"part": "Si vacancy", "site's depth under the top": 0.0, "neighbours": {"Si": "1 at 2.03, 1 at 2.89", "Hf": "1 at 2.83, 1 at 2.86, 1 at 3.00"}, "neighbours in the perfect cell": {"Si": "1 at 2.35", "Hf": "2 at 2.75, 2 at 2.80"}, "neighbours' mean Bader charges": {"Si": -0.55, "Hf": 1.5}}, {"part": "Si on Hf's site", "site's depth under the top": 0.2, "neighbours": {"Si": "1 at 2.33, 1 at 2.39, 1 at 2.46, 1 at 2.50"}, "Bader charge": -0.06}], "the parts' distances from each other, from an antisite's lattice site": [2.75], "other atoms far off any site, with that distance": [["Si", 1.86], ["Si", 1.86]], "structure": {"elements, in order": "Si48Hf24Si48Hf23", "positions": [[3.6561, 3.6508, 6.5], [1.828, 0.7756, 6.5], [1.828, 3.644, 8.3207], [3.6561, 6.5192, 8.3207], [3.6561, 3.6508, 10.1414], [1.828, 0.7756, 10.1414], [7.3121, 3.6508, 6.5], [5.4841, 0.7756, 6.5], [5.4841, 3.644, 8.3207], [7.3121, 6.5192, 8.3207], [7.3121, 3.6508, 10.1414], [5.4841, 0.7756, 10.1414], [9.1402, 10.9456, 6.5], [7.3121, 8.0704, 6.5], [7.3121, 10.9388, 8.3207], [9.1402, 13.814, 8.3207], [9.1402, 10.9456, 10.1414], [7.3121, 8.0704, 10.1414], [10.9682, 3.6508, 6.5], [9.1402, 0.7756, 6.5], [9.1402, 3.644, 8.3207], [10.9682, 6.5192, 8.3207], [10.9682, 3.6508, 10.1414], [9.1402, 0.7756, 10.1414], [12.7962, 10.9456, 6.5], [10.9682, 8.0704, 6.5], [10.9682, 10.9388, 8.3207], [12.7962, 13.814, 8.3207], [12.7962, 10.9456, 10.1414], [10.9682, 8.0704, 10.1414], [14.6242, 3.6508, 6.5], [12.7962, 0.7756, 6.5], [12.7962, 3.644, 8.3207], [14.6242, 6.5192, 8.3207], [14.6242, 3.6508, 10.1414], [12.7962, 0.7756, 10.1414], [16.4523, 10.9456, 6.5], [14.6242, 8.0704, 6.5], [14.6242, 10.9388, 8.3207], [16.4523, 13.814, 8.3207], [16.4523, 10.9456, 10.1414], [14.6242, 8.0704, 10.1414], [20.1083, 10.9456, 6.5], [18.2803, 8.0704, 6.5], [18.2803, 10.9388, 8.3207], [20.1083, 13.814, 8.3207], [20.1083, 10.9456, 10.1414], [18.2803, 8.0704, 10.1414], [16.4523, 5.7519, 6.5], [3.6561, 1.5429, 8.3207], [16.4523, 5.7519, 10.1414], [5.4841, 5.7519, 6.5], [7.3121, 1.5429, 8.3207], [5.4841, 5.7519, 10.1414], [7.3121, 13.0467, 6.5], [9.1402, 8.8377, 8.3207], [7.3121, 13.0467, 10.1414], [9.1402, 5.7519, 6.5], [10.9682, 1.5429, 8.3207], [9.1402, 5.7519, 10.1414], [10.9682, 13.0467, 6.5], [12.7962, 8.8377, 8.3207], [10.9682, 13.0467, 10.1414], [12.7962, 5.7519, 6.5], [14.6242, 1.5429, 8.3207], [12.7962, 5.7519, 10.1414], [14.6242, 13.0467, 6.5], [16.4523, 8.8377, 8.3207], [14.6242, 13.0467, 10.1414], [18.2803, 13.0467, 6.5], [5.4841, 8.8377, 8.3207], [18.2803, 13.0467, 10.1414], [16.4466, 3.6765, 11.9504], [3.6535, 6.5219, 11.9869], [3.6367, 3.673, 13.6182], [1.8164, 0.724, 13.7418], [1.5557, 3.6755, 15.6325], [3.6872, 6.8312, 15.8533], [5.5307, 3.6577, 12.03], [7.3134, 6.5044, 11.967], [7.331, 3.7053, 13.7748], [5.4135, 0.5592, 14.0364], [3.8489, 4.4361, 15.8363], [7.3097, 6.7974, 15.7592], [7.3126, 10.9549, 11.9634], [9.1325, 13.7863, 11.961], [9.137, 10.9508, 13.853], [7.3114, 8.0461, 13.7637], [7.3086, 10.9143, 15.5332], [9.2269, 14.0926, 15.742], [9.0975, 3.664, 12.0035], [10.971, 6.5238, 11.9876], [10.9845, 3.6614, 13.6297], [9.192, 0.7553, 13.7696], [7.2479, 1.6443, 14.99], [10.9337, 6.8315, 15.8472], [10.9669, 10.9455, 11.9622], [12.7971, 13.852, 12.0067], [12.8101, 10.9702, 13.8922], [10.9687, 8.0601, 13.7981], [10.9688, 10.895, 15.5326], [18.0919, 19.017, 15.8477], [12.8036, 3.6805, 11.9541], [14.6215, 6.5188, 11.9743], [14.6234, 3.6795, 13.7273], [12.8057, 0.7327, 13.7494], [13.0473, 3.6591, 15.6273], [14.6221, 6.7438, 15.7694], [14.6285, 10.9596, 11.9724], [16.4543, 13.7986, 11.9737], [16.4486, 10.9614, 13.8863], [14.6206, 8.0416, 13.7814], [14.6246, 10.9322, 15.5512], [16.1708, 14.5654, 15.9354], [18.2829, 10.9509, 11.9705], [20.11, 13.7904, 11.9677], [20.0991, 10.9563, 13.8485], [18.2785, 8.0531, 13.7999], [18.2778, 10.9016, 15.5425], [20.0528, 14.0831, 15.7403], [3.6835, 1.5315, 11.9985], [16.4459, 5.8168, 13.8691], [7.2947, 1.5193, 11.9747], [5.4901, 5.8255, 13.841], [3.4697, 1.687, 15.4658], [9.1399, 8.8229, 11.9689], [7.3132, 13.1024, 13.9037], [9.1155, 8.833, 15.5095], [10.9653, 1.5417, 11.9716], [9.1354, 5.8195, 13.8404], [11.0948, 1.6134, 15.4899], [12.8014, 8.8208, 11.9734], [10.9432, 13.068, 13.8178], [12.8158, 8.8162, 15.526], [14.6233, 1.5462, 11.9566], [12.7942, 5.8078, 13.877], [14.6296, 1.5247, 15.4757], [16.4475, 8.8224, 11.9737], [14.6551, 13.11, 13.8444], [16.4311, 8.8149, 15.5274], [5.4819, 8.824, 11.9715], [18.2807, 13.0843, 13.8382], [5.5025, 8.8374, 15.5077]]}}}, {"form": 2, "energy, eV": {"r²SCAN": 0.16, "PBEsol": 0.0, "RPBE": 0.02}, "in r²SCAN": {"parts": [{"part": "Si vacancy", "site's depth under the top": 0.2}, {"part": "Hf vacancy", "site's depth under the top": 0.2}, {"part": "Si adatom", "height over the top": 0.07, "straight beneath": "no atom", "neighbours": {"Si": "1 at 2.33, 1 at 2.37, 1 at 2.44", "Hf": "1 at 2.93"}}], "the parts' distances from each other": [2.78, 2.27, 2.93], "other atoms far off any site, with that distance": [["Si", 1.14]], "its vibrations' entropy over form 1's, in k": 1.4, "its share of these defects at 300 °C": 0.14}}, {"form": 3, "energy, eV": {"r²SCAN": 0.2, "PBEsol": 0.06, "RPBE": 0.09}, "in r²SCAN": {"parts": [{"part": "Hf vacancy", "site's depth under the top": 0.2}], "other atoms far off any site, with that distance": [["Si", 1.83], ["Si", 1.83]]}}, {"form": 4, "energy, eV": {"r²SCAN": 0.4, "PBEsol": 0.14, "RPBE": 0.22}, "in r²SCAN": {"parts": [{"part": "Hf vacancy", "site's depth under the top": 0.2}], "other atoms far off any site, with that distance": [["Si", 1.84]]}}, {"form": 5, "energy, eV": {"r²SCAN": 0.5, "PBEsol": 0.14, "RPBE": 0.28}, "in r²SCAN": {"parts": [{"part": "Hf vacancy", "site's depth under the top": 0.2}]}}, {"form": 6, "energy, eV": {"r²SCAN": 1.21, "PBEsol": 1.01, "RPBE": 0.98}, "in r²SCAN": {"parts": [{"part": "Si vacancy", "site's depth under the top": 0.0}, {"part": "Hf vacancy", "site's depth under the top": 0.2}, {"part": "Si on Hf's site", "site's depth under the top": 0.2}, {"part": "Hf on Si's site", "site's depth under the top": 0.2}, {"part": "Si adatom", "height over the top": 0.03, "straight beneath": "no atom", "neighbours": {"Si": "2 at 2.38, 1 at 2.51", "Hf": "1 at 2.75, 1 at 2.93"}}], "the parts' distances from each other, from an antisite's lattice site": [2.75, 2.75, 4.13, 5.38, 3.66, 2.78, 2.95, 2.78, 4.88, 2.24], "other atoms far off any site, with that distance": [["Si", 1.16], ["Hf", 1.08]]}}], "hops, with energies likewise": [{"hop": 1, "from form": 4, "to form": 5, "moves": ["Si goes 1.78 Å, from off the sites to Si's site"], "saddle, eV": {"r²SCAN": 0.72, "PBEsol": 0.35, "RPBE": 0.48}}, {"hop": 2, "from form": 5, "to form": 2, "moves": ["Si goes 2.36 Å, from Si's site to off the sites", "Si goes 1.1 Å, from Si's site to off the sites"], "saddle, eV": {"r²SCAN": 1.15, "PBEsol": 0.74, "RPBE": 0.87}}, {"hop": 3, "from form": 2, "to form": 6, "moves": ["Si goes 2.53 Å, from Si's site to Hf's site", "Hf goes 2.51 Å, from Hf's site to off the sites", "Si swings aside and back"], "saddle, eV": {"r²SCAN": 2.32, "PBEsol": 2.08, "RPBE": 2.0}, "r²SCAN Vineyard prefactor from form 1, THz": 2700.0}, {"hop": 4, "from form": 4, "to form": 6, "moves": ["Si goes 2.41 Å, from Si's site to Hf's site", "Hf goes 2.32 Å, from Hf's site to off the sites", "Si goes 0.98 Å, from Si's site to off the sites"], "saddle, eV": {"r²SCAN": 2.34, "PBEsol": 2.13, "RPBE": 2.04}, "r²SCAN Vineyard prefactor from form 1, THz": 1300.0}], "directions": {"along [100]": {"the hops in one period of r²SCAN's route, each in some orientation and sense": [4, 3, 2, 1], "limiting hop": {"r²SCAN": 4, "PBEsol": 4, "RPBE": 4}, "migration barrier, eV": {"r²SCAN": 2.34, "PBEsol": 2.13, "RPBE": 2.04, "spread": "0.30 eV, or 14% of their mean size"}, "form 1 isn't on this route, whose barrier from its own lowest form is, in eV": {"r²SCAN": 2.18, "PBEsol": 2.13, "RPBE": 2.02}, "each method's limiting saddle over the plain Hf vacancy on (001), eV": {"r²SCAN": 2.14, "PBEsol": 2.07, "RPBE": 1.95}, "activation energy, with its formation, eV": {"r²SCAN": 2.75, "PBEsol": 2.96, "RPBE": 2.55, "spread": "0.40 eV, or 15% of their mean size"}, "rates": {"r²SCAN unstable mode, i THz": 2.1, "r²SCAN Vineyard prefactor from form 1, in the fixed cell, THz": 1300.0, "prefactor in a method with another limiting hop or lowest form, from r²SCAN's vibrations of those, as used, THz": {"PBEsol": 310.0}, "log10 of the passages over one such saddle each way, per second, over the number of defects in the lowest form": {"100 °C": {"r²SCAN": -16.5, "PBEsol": -14.3, "RPBE": -12.5, "spread": 4.0}, "300 °C": {"r²SCAN": -5.5, "PBEsol": -4.3, "RPBE": -2.8, "spread": 2.7}, "400 °C": {"r²SCAN": -2.4, "PBEsol": -1.5, "RPBE": -0.2, "spread": 2.2}}}, "log10 of the defect's own diffusion coefficient at 300 °C, in cm²/s": {"r²SCAN": -20.6, "PBEsol": -19.3, "RPBE": -18.4}, "log10 of δD, in cm³/s": {"100 °C": {"r²SCAN": -44.7, "PBEsol": -47.4, "RPBE": -42.0, "spread": 5.4}, "300 °C": {"r²SCAN": -31.8, "PBEsol": -33.5, "RPBE": -30.0, "spread": 3.5}, "400 °C": {"r²SCAN": -28.2, "PBEsol": -29.7, "RPBE": -26.7, "spread": 3.0}}, "limiting saddle, in r²SCAN": {"moving atoms": [{"element": "Si", "off the straight line": 0.34, "neighbours": {"Si": "1 at 2.31, 1 at 2.66", "Hf": "1 at 2.78, 1 at 2.81"}, "Bader charge": -0.29}, {"element": "Hf", "off the straight line": 0.34, "neighbours": {"Si": "1 at 2.50, 1 at 2.64, 1 at 2.70, 1 at 2.78, 1 at 2.91"}, "Bader charge": 1.5}, {"element": "Si", "off the straight line": 0.08, "neighbours": {"Si": "1 at 2.41, 1 at 2.49, 1 at 2.51, 1 at 2.79", "Hf": "1 at 2.82, 1 at 2.92"}, "Bader charge": -0.24}], "structure": {"elements, in order": "Si48Hf24Si48Hf23", "positions": [[3.6561, 3.6508, 6.5], [1.828, 0.7756, 6.5], [1.828, 3.644, 8.3207], [3.6561, 6.5192, 8.3207], [3.6561, 3.6508, 10.1414], [1.828, 0.7756, 10.1414], [7.3121, 3.6508, 6.5], [5.4841, 0.7756, 6.5], [5.4841, 3.644, 8.3207], [7.3121, 6.5192, 8.3207], [7.3121, 3.6508, 10.1414], [5.4841, 0.7756, 10.1414], [9.1402, 10.9456, 6.5], [7.3121, 8.0704, 6.5], [7.3121, 10.9388, 8.3207], [9.1402, 13.814, 8.3207], [9.1402, 10.9456, 10.1414], [7.3121, 8.0704, 10.1414], [10.9682, 3.6508, 6.5], [9.1402, 0.7756, 6.5], [9.1402, 3.644, 8.3207], [10.9682, 6.5192, 8.3207], [10.9682, 3.6508, 10.1414], [9.1402, 0.7756, 10.1414], [12.7962, 10.9456, 6.5], [10.9682, 8.0704, 6.5], [10.9682, 10.9388, 8.3207], [12.7962, 13.814, 8.3207], [12.7962, 10.9456, 10.1414], [10.9682, 8.0704, 10.1414], [14.6242, 3.6508, 6.5], [12.7962, 0.7756, 6.5], [12.7962, 3.644, 8.3207], [14.6242, 6.5192, 8.3207], [14.6242, 3.6508, 10.1414], [12.7962, 0.7756, 10.1414], [16.4523, 10.9456, 6.5], [14.6242, 8.0704, 6.5], [14.6242, 10.9388, 8.3207], [16.4523, 13.814, 8.3207], [16.4523, 10.9456, 10.1414], [14.6242, 8.0704, 10.1414], [20.1083, 10.9456, 6.5], [18.2803, 8.0704, 6.5], [18.2803, 10.9388, 8.3207], [20.1083, 13.814, 8.3207], [20.1083, 10.9456, 10.1414], [18.2803, 8.0704, 10.1414], [16.4523, 5.7519, 6.5], [3.6561, 1.5429, 8.3207], [16.4523, 5.7519, 10.1414], [5.4841, 5.7519, 6.5], [7.3121, 1.5429, 8.3207], [5.4841, 5.7519, 10.1414], [7.3121, 13.0467, 6.5], [9.1402, 8.8377, 8.3207], [7.3121, 13.0467, 10.1414], [9.1402, 5.7519, 6.5], [10.9682, 1.5429, 8.3207], [9.1402, 5.7519, 10.1414], [10.9682, 13.0467, 6.5], [12.7962, 8.8377, 8.3207], [10.9682, 13.0467, 10.1414], [12.7962, 5.7519, 6.5], [14.6242, 1.5429, 8.3207], [12.7962, 5.7519, 10.1414], [14.6242, 13.0467, 6.5], [16.4523, 8.8377, 8.3207], [14.6242, 13.0467, 10.1414], [18.2803, 13.0467, 6.5], [5.4841, 8.8377, 8.3207], [18.2803, 13.0467, 10.1414], [16.4315, 3.6623, 11.9562], [3.6745, 6.5064, 11.9713], [3.6168, 3.7638, 13.5664], [1.9527, 0.8565, 13.9005], [0.737, 4.3197, 15.912], [3.6643, 6.7989, 15.8318], [5.5638, 3.6817, 11.9787], [7.3075, 6.499, 11.9821], [7.1387, 3.4417, 14.0848], [5.6917, 0.6236, 13.7707], [3.2389, 4.4538, 15.8255], [7.2944, 6.7742, 15.7613], [7.3119, 10.9686, 11.9747], [9.1591, 13.8738, 12.0241], [9.1542, 10.9743, 13.8762], [7.303, 8.0393, 13.7737], [7.3159, 10.9215, 15.5255], [9.2623, 14.2862, 15.8694], [9.1263, 3.6482, 11.9458], [10.9476, 6.5063, 11.9832], [10.9041, 3.6455, 13.797], [8.9355, 0.9865, 13.8547], [9.1794, 3.5594, 15.5082], [10.9284, 6.7389, 15.7515], [10.9672, 10.9662, 11.9826], [12.7932, 13.762, 11.9669], [12.7896, 10.9425, 13.9043], [10.9509, 8.0339, 13.7824], [10.9709, 10.8993, 15.5595], [13.5332, 14.5475, 15.9161], [12.7682, 3.6577, 11.9428], [14.5974, 6.5113, 11.9666], [14.5581, 3.6413, 13.7402], [12.7693, 0.7504, 13.7759], [12.6976, 3.6115, 15.5064], [14.6648, 6.7142, 15.8447], [14.6317, 10.9285, 11.953], [16.456, 13.8945, 12.0135], [16.4547, 10.9239, 13.864], [14.624, 8.0058, 13.8038], [14.6252, 10.8398, 15.5323], [16.1734, 14.2671, 15.7867], [18.276, 10.9606, 11.9704], [20.1048, 13.7917, 11.9838], [20.1096, 10.9691, 13.8515], [18.2837, 8.0302, 13.7845], [18.2833, 10.8893, 15.5341], [20.0974, 14.0672, 15.749], [3.7152, 1.5364, 12.0026], [16.4363, 5.8299, 13.7839], [7.3142, 1.5315, 11.8661], [5.4864, 5.785, 13.8586], [4.8153, 2.3027, 15.4053], [9.1368, 8.8235, 11.9713], [7.3249, 13.1271, 13.8654], [9.1273, 8.8042, 15.5143], [10.9518, 1.5244, 11.9736], [9.0933, 5.7565, 13.888], [10.9205, 1.4899, 15.515], [12.7868, 8.8201, 11.9727], [10.9615, 13.1138, 13.9149], [12.7786, 8.7588, 15.5253], [14.6496, 1.5253, 12.0051], [12.7568, 5.7918, 13.8516], [14.5531, 1.5365, 15.5327], [16.4492, 8.8082, 11.9631], [14.6606, 13.0561, 13.8233], [16.4551, 8.7958, 15.5206], [5.4864, 8.8342, 11.9684], [18.2381, 13.1056, 13.8958], [5.497, 8.8221, 15.5032]]}}}, "across [100]": "The search found no route that advances without end."}, "in a cell of 90 sites, which isn't used": {"effective formation energy, eV": {"r²SCAN": 0.53, "PBEsol": 0.8, "RPBE": 0.5}, "migration barrier, eV": {"along [100]": {"r²SCAN": 2.47, "PBEsol": 2.36, "RPBE": 2.27}}}, "for reference, copper's vacancy on (111), calculated alike": {"migration barrier, eV": {"r²SCAN": 0.74, "PBEsol": 0.75, "RPBE": 0.63}, "activation energy, with its formation, eV": {"r²SCAN": 1.61, "PBEsol": 1.68, "RPBE": 1.35}}, "doubts": ["Some of these results are doubtful; see the notes after them."], "notes_on_the_results": {"doubts": ["The potential's search left paths untried or unsettled that might be lower.", "In r²SCAN the Si adatom on (001) forms for under 0.15 eV, so in equilibrium this face wouldn't stay as it was cut."]}, "run_times": ["r²SCAN relaxation of the crystal, and its stresses in each functional, in the DFT code (6 atoms): 218 s on 16 vCPUs (AMD EPYC).", "r²SCAN relaxation of the clean face in the DFT code (18 atoms): 16 s on 16 vCPUs (AMD EPYC).", "r²SCAN relaxation, 20 runs (89 to 144 atoms): 9 to 26 s each on one H100.", "r²SCAN single point, with a search for lower electronic states, in the DFT code (90 atoms): 417 s on 16 vCPUs (Intel Xeon).", "PBEsol single point, with a search for lower electronic states, in the DFT code, 26 runs (89 to 144 atoms): 14 to 31 s each on one H100.", "RPBE single point, with a search for lower electronic states, in the DFT code, 26 runs (89 to 144 atoms): 14 to 31 s each on one H100.", "r²SCAN vibrations in the DFT code, 2 runs (90 to 144 atoms): 61 to 96 s each on one H100.", "search for forms and paths on a learned potential, 2 runs (89 to 143 atoms): 2,970 to 6,541 s each on 16 vCPUs (Intel Xeon).", "r²SCAN single points on proposed structures in the DFT code, 15 runs (89 to 143 atoms): 12 to 33 s each on one H100.", "r²SCAN climbing-image elastic band in the DFT code, 12 runs (89 to 143 atoms): 22 to 84 s each on one H100.", "r²SCAN single point, with a search for lower electronic states, in the DFT code, 25 runs (89 to 144 atoms): 20 to 47 s each on one H100.", "r²SCAN vibrations, for some of the atoms, in the DFT code, 21 runs (89 to 143 atoms): 152 to 231 s each on one H100.", "search for forms and paths on a learned potential (143 atoms): 5,183 s on 32 vCPUs (Intel Xeon)."]}